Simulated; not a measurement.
{"formula": "Ti3NbGa2", "space_group": "P4/mmm", "property": "Bader charges", "method": {"name": "r²SCAN, with Bader's analysis of the density", "program": "our DFT code", "known_error": "In our tests on over 100 crystals, our DFT code's and VASP's mean charges of an element differed by 0.01 e in the median, and by about 0.3 e at most, in perchlorates, where our DFT code's match a calculation with all the electrons."}, "notes": ["Sites are numbered by element in the order of the structure's list, and are given only where an element's atoms differ by 0.05 e or more.", "A Bader charge is not an oxidation state: in a salt it's usually smaller, and in an alloy it also counts how the atoms share the space.", "Our own script averages the atoms' charges, and gives any maximum of the density on a bond between two like atoms of a non-metal or metalloid to those atoms.", "Electrons between the atoms, as in an electride, count as an atom's unless the density has a maximum there.", "The remaining notes are on the crystal's structure and ground state.", "r²SCAN can give a metal moments that are too large, or that the real one lacks, and can choose the wrong order."], "structure": {"cell": {"a": 3.286, "c": 9.07}, "sites": [["Ti", "1a", 0, 0, 0], ["Ti", "2g", 0, 0, 0.3285], ["Nb", "1d", 0.5, 0.5, 0.5], ["Ga", "2h", 0.5, 0.5, 0.1706]], "relaxed_in": "r²SCAN", "starting_structure": "a calculated one from the Alexandria database"}, "values": {"mean_charges_e": {"Ti": 0.96, "Nb": -0.62, "Ga": -1.13}, "charges_of_unlike_sites_e": {"Ti1": 1.0, "Ti2": 0.94}, "mean_basin_volumes_Å3": {"Ti": 12.1, "Nb": 20.9, "Ga": 20.3}}, "ground_state": {"method": "r²SCAN", "program": "our DFT code", "energy_above_hull_meV_per_atom": 111, "magnetic_order": "ferromagnetic"}, "notes_on_the_results": {"notes": ["The remaining notes are on the crystal's structure and ground state.", "The crystal lies 111 meV per atom above another structure of this formula, one built by analogy with a form of Ti₃NbAl₂, in space group P-3m1."]}, "run_times": {"this_property": ["Our DFT code, r²SCAN single point with Bader charges (6 atoms, 1,024 k-points, spin-polarised): 70 s on 4 vCPUs (Intel Xeon)."]}}